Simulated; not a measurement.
{"formula": "YMgPdPt", "space_group": "F-43m", "property": "Bader charges", "method": {"name": "r²SCAN, with Bader's analysis of the density", "program": "our DFT code", "known_error": "In our tests on over 100 crystals, our DFT code's and VASP's mean charges of an element differed by 0.01 e in the median, and by about 0.3 e at most, in perchlorates, where our DFT code's match a calculation with all the electrons."}, "notes": ["A Bader charge is not an oxidation state: in a salt it's usually smaller, and in an alloy it also counts how the atoms share the space.", "Our own script averages the atoms' charges, and gives any maximum of the density on a bond between two like atoms of a non-metal or metalloid to those atoms.", "Electrons between the atoms, as in an electride, count as an atom's unless the density has a maximum there.", "The values leave out spin–orbit coupling."], "values": {"mean_charges_e": {"Y": 1.74, "Mg": 1.57, "Pd": -1.29, "Pt": -2.02}, "mean_basin_volumes_Å3": {"Y": 13.8, "Mg": 6.1, "Pd": 24.9, "Pt": 30.2}}, "structure": {"cell": {"a": 6.695}, "sites": [["Y", "4a", 0, 0, 0], ["Mg", "4b", 0.5, 0.5, 0.5], ["Pd", "4c", 0.25, 0.25, 0.25], ["Pt", "4d", 0.75, 0.75, 0.75]], "relaxed_in": "r²SCAN", "starting_structure": "a calculated one from the Alexandria database"}, "ground_state": {"method": "r²SCAN", "program": "our DFT code", "energy_above_hull_meV_per_atom": 82, "magnetic_order": "none"}, "run_times": {"this_property": ["Our DFT code, r²SCAN single point with Bader charges (4 atoms, 14×14×14 k-mesh): 17 s on 4 vCPUs (Intel Xeon)."]}}